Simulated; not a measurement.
{"molecule": "VCl3(NCO)", "what": "How trichloro(isocyanato)vanadium ionises, takes up an electron and breaks into ions, in the gas", "formula": "CCl3NOV", "ligands": {"NCO": "isocyanato"}, "about": "Each species is calculated as one molecule in vacuum, in its lowest form found. Molecules are chosen to fill series, and some have never been made.", "series": ["The ions of MCl3(NCO), in the gas", "The ions of VCl3X, in the gas", "The ions of VCl₄₋ₙ(NCO)ₙ, in the gas", "Ions by the loss of Cl from MCl3(NCO), in the gas", "Ions by the loss of Cl from VCl3X, in the gas", "Ions by the loss of NCO from MCl3(NCO), in the gas", "Ions by the loss of X from VCl3X, in the gas"], "method": {"program": "PySCF 2.15.1, with density fitting. Our own code converges most of its orbitals, by direct minimisation, moves the atoms, and does some of its sums in a faster order.", "structures": "Relaxed in ωB97X-D3(BJ) and def2-TZVP (def2-SVP on C and H past 12 atoms), with core potentials beyond Kr, and with diffuse s and p functions for an anion. Differences of its forces gave the harmonic vibrations. Hirshfeld's charges and spins rest on spherical, spin-restricted Hartree–Fock atoms in their ground configurations, with fractional fillings.", "search": "A neutral's shapes, conformers and spins were searched with the learned potential OrbMol-v2, and then with DFT. Each ion was relaxed in its likely spins, first in def2-SVP, from the neutral's structure, from forms that the potential proposed and, with up to 8 atoms, from stretched and bent ones. It's the lowest form that any start reached, even if its bonds changed. Other isomers weren't searched for, and may lie lower.", "energies": "Differences of single points on those structures, with all electrons and scalar relativity (X2C), in x2c-TZVPPall with diffuse s, p and d functions (on H, x2c-TZVPall with a diffuse s). Each electronic state is the lowest found in ωB97X-D3(BJ), and the other methods start from it. Open shells are unrestricted, and so is a singlet where that was found to lower it. The main method is ωB97M-V, whose VV10 term is added after convergence, and B2GP-PLYP is a double hybrid. Each species has the spin that is lowest in ωB97M-V, unless all three other functionals put another lower. PBE0, and r²SCAN more so, tend to spread a hole or an extra electron too widely, which makes such ions too stable. An anion counts only if it holds its electron, in ωB97M-V and at its own structure, since the energy of one that doesn't depends on the basis.", "CCSD(T)": "On BHandHLYP's determinant of the same state, in x2c-QZVPPall with diffuse s to f functions (on H, x2c-TZVPPall with diffuse s and p). The empty orbitals are cut to the natural ones with fillings over about 10⁻⁴, and MP2 adds the rest. The valence is correlated, with the outer core of groups 1 to 12 and the filled d shell of groups 13 and 14. It isn't extrapolated to a complete basis.", "shared_terms": "Every method's value includes the same spin–orbit shift, from two-component X2C with Boettger's screening, in a split-valence basis, with 30% exact and 70% non-collinear Slater exchange, whose spin part is scaled where a transition metal's spin would otherwise change. In tests that scaling itself lowered a state by up to 0.14 eV (2% of an ionisation energy), and which states had it isn't recorded. The shift can also miss much of a degenerate level's lowering, which matters most in small radicals of heavy metals. Adiabatic values and thresholds are for 0 K, with the same unscaled zero-point energies. Vertical ones have none. An affinity is positive where the anion lies below the neutral.", "neutrals_whose_search_was_refined_in_PBE0-D3(BJ)_in_dft": ["VCl3(NCO)", "VCl3", "NCO"]}, "checks_against_measurements": ["On 24 measured vertical ionisation energies of transition metals' compounds (d⁰ and d¹⁰ halides and oxides, metallocenes and two carbonyls), ωB97M-V is off by a mean of 0.22 eV (2.3%), which passes the limit of 5% that was set beforehand, as do its trends. It had no case like this one, so this counts as unchecked.", "On 23 measured adiabatic ionisation energies of transition metals' compounds (small oxides, carbonyls, Cp compounds and three monofluorides), ωB97M-V is off by a mean of 0.22 eV (2.9%), which passes the limit of 5% that was set beforehand, as do its trends. It had no case like this one, so this counts as unchecked.", "On 36 measured adiabatic electron affinities of transition metals' compounds (mostly oxides and carbonyls, with only two halides), ωB97M-V is off by a mean of 0.20 eV (9.8%), which passes the limit of 12% that was set beforehand, as do its trends. It had no case like this one, so this counts as unchecked.", "On 14 measured vertical detachment energies (two thirds of them of metal halides' closed-shell anions), ωB97M-V is off by a mean of 0.13 eV (2.7%), but that is too few to judge. It gave no value for 1 more. Its mean signed error is -2.0%, and its largest is 0.22 eV. Its differences between related molecules are 17% off, and 5 of the 5 that are clearly not zero have the right sign. The other methods' mean errors are PBE0-D3(BJ) 11.1% on 14, r²SCAN-D4 15.0% on 14, B2GP-PLYP-D3(BJ) 5.4% on 14, CCSD(T) 1.2% on 14.", "On 16 measured thresholds of dissociative ionisation (of halomethanes, three hydrides and three carbonyls), ωB97M-V is off by a mean of 0.25 eV (2.1%), which passes the limit of 3% that was set beforehand, as do its trends. It had no case like this one, so this counts as unchecked.", "Vertical affinities and the other thresholds have no check of their own."], "check_of_the_search": "120 of these molecules, of up to 25 atoms, were drawn at random and calculated again from other starts, with twice the search. Of 63 main-group ones, 59 kept their ionisation energies and adiabatic affinity within 0.05 eV (about 0.5% of an ionisation energy), and in 1 a value changed by over 0.2 eV or only one search found the ion. Of 57 with a transition metal, 54 kept their ionisation energies and adiabatic affinity within 0.05 eV (about 0.5% of an ionisation energy), and in none a value changed by over 0.2 eV or only one search found the ion.", "check_in_a_second_code": "Psi4 1.11 repeated ωB97M-V's single points for 56 small molecules drawn at random, from its own first guess and with no search for the electronic state. Of 99 adiabatic ionisation energies and affinities, 88 agree within 0.02 eV (about 0.2% of an ionisation energy, or 1% of an affinity), and 9 differ by over 0.1 eV. In 8 of those Psi4's total energies are the higher, as they would be if it stopped in a higher state. The median difference is 0.3 meV. ", "doubts": ["Some of these results are doubtful; see the notes after them."], "ionisation": {"vertical_ionisation_energy": {"eV": {"ωB97M-V": 9.59, "PBE0-D3(BJ)": 9.3, "r²SCAN-D4": 8.69, "B2GP-PLYP-D3(BJ)": 8.24, "CCSD(T)": 8.82}, "agreement": "They agree on its sign, and span 1.35 eV (14% of ωB97M-V's).", "of_which_eV": {"spin–orbit": 0.0}}, "adiabatic_ionisation_energy": {"eV": {"ωB97M-V": 9.26, "PBE0-D3(BJ)": 9.0, "r²SCAN-D4": 8.53, "B2GP-PLYP-D3(BJ)": 8.18, "CCSD(T)": 8.66}, "agreement": "They agree on its sign, and span 1.08 eV (12% of ωB97M-V's).", "of_which_eV": {"zero-point": 0.04, "spin–orbit": 0.0}}, "the_ion's_relaxation_from_the_neutral's_structure_in_ωB97M-V_eV": -0.37, "the_orbital_that_is_emptied_in_ωB97M-V": {"percent_on": {"V 3d": 68, "Cl 3p": 22}, "rms_radius_Å": 1.4, "without_that_electron_it_is_a": "singlet"}}, "attachment": {"vertical_electron_affinity": {"eV": {"ωB97M-V": 3.67, "PBE0-D3(BJ)": 3.44, "r²SCAN-D4": 3.04, "B2GP-PLYP-D3(BJ)": 3.2, "CCSD(T)": 3.38}, "agreement": "They agree on its sign, and span 0.63 eV (17% of ωB97M-V's).", "of_which_eV": {"spin–orbit": 0.0}}, "adiabatic_electron_affinity": {"eV": {"ωB97M-V": 4.3, "PBE0-D3(BJ)": 3.99, "r²SCAN-D4": 3.58, "B2GP-PLYP-D3(BJ)": 3.79, "CCSD(T)": 3.93}, "agreement": "They agree on its sign, and span 0.72 eV (17% of ωB97M-V's).", "of_which_eV": {"zero-point": 0.02, "spin–orbit": 0.0}}, "anion's_vertical_detachment_energy": {"eV": {"ωB97M-V": 4.8, "PBE0-D3(BJ)": 4.47, "r²SCAN-D4": 3.94, "B2GP-PLYP-D3(BJ)": 4.19, "CCSD(T)": 4.39}, "agreement": "They agree on its sign, and span 0.86 eV (18% of ωB97M-V's).", "of_which_eV": {"spin–orbit": 0.0}}, "the_ion's_relaxation_from_the_neutral's_structure_in_ωB97M-V_eV": -0.6, "the_extra_electron's_orbital_in_the_relaxed_anion_in_ωB97M-V": {"percent_on": {"V 3d": 71, "Cl 3p": 18}, "rms_radius_Å": 1.5, "without_that_electron_it_is_a": "doublet"}}, "breaking": {"a_threshold_is": "The least energy that an electron has to bring, for two parts at rest in their lowest forms. An ion can appear later than that, since no barrier or rate of breaking is calculated, and attachment happens only at the molecule's resonances, which aren't calculated either. A negative threshold means that the step gives out energy. To break a bond into neutrals or an ion pair, an electron usually has to excite the molecule first, which can take several eV more than the energy given. Only the breaks that are listed were calculated, and another, such as one within a ligand or the loss of H2 or HX, may need less.", "breaks": [{"parts": [{"species": "VCl2(NCO)", "name": "dichloro(isocyanato)vanadium", "spins": {"VCl2(NCO)": "triplet", "VCl2(NCO)⁺": "doublet", "VCl2(NCO)⁻": "quartet"}, "in_ωB97M-V_eV": {"adiabatic ionisation energy": 9.2, "adiabatic electron affinity": 3.1}}, {"species": "Cl", "name": "chlorine atom", "spins": {"Cl": "doublet", "Cl⁺": "triplet", "Cl⁻": "singlet"}, "in_ωB97M-V_eV": {"adiabatic ionisation energy": 12.99, "adiabatic electron affinity": 3.59}}], "thresholds": [{"bond dissociation energy at 0 K": "VCl3(NCO) → VCl2(NCO) + Cl", "eV": {"ωB97M-V": 2.89, "PBE0-D3(BJ)": 3.08, "r²SCAN-D4": 3.51, "B2GP-PLYP-D3(BJ)": 3.44, "CCSD(T)": 3.28}, "agreement": "They agree on its sign, and span 0.62 eV (21% of ωB97M-V's).", "of_which_eV": {"zero-point": -0.06, "spin–orbit": -0.04}}, {"dissociative ionisation": "e⁻ + VCl3(NCO) → VCl2(NCO)⁺ + Cl + 2 e⁻", "eV": {"ωB97M-V": 12.09, "PBE0-D3(BJ)": 12.07, "r²SCAN-D4": 12.08, "B2GP-PLYP-D3(BJ)": 11.97, "CCSD(T)": 12.01}, "agreement": "They agree on its sign, and span 0.12 eV (1% of ωB97M-V's).", "of_which_eV": {"zero-point": -0.03, "spin–orbit": -0.04}, "dissociation_energy_of_VCl3(NCO)⁺_into_these_in_ωB97M-V_eV": 2.83}, {"dissociative ionisation": "e⁻ + VCl3(NCO) → VCl2(NCO) + Cl⁺ + 2 e⁻", "eV": {"ωB97M-V": 15.87, "PBE0-D3(BJ)": 16.05, "r²SCAN-D4": 16.54, "B2GP-PLYP-D3(BJ)": 16.32, "CCSD(T)": 16.18}, "agreement": "They agree on its sign, and span 0.67 eV (4% of ωB97M-V's).", "of_which_eV": {"zero-point": -0.06, "spin–orbit": -0.01}, "dissociation_energy_of_VCl3(NCO)⁺_into_these_in_ωB97M-V_eV": 6.62}, {"dissociative attachment": "e⁻ + VCl3(NCO) → VCl2(NCO)⁻ + Cl", "eV": {"ωB97M-V": -0.21, "PBE0-D3(BJ)": 0.17, "r²SCAN-D4": 0.85, "B2GP-PLYP-D3(BJ)": 0.37, "CCSD(T)": 0.29}, "agreement": "They disagree on its sign, and span 1.06 eV (505% of ωB97M-V's).", "of_which_eV": {"zero-point": -0.08, "spin–orbit": -0.04}, "dissociation_energy_of_VCl3(NCO)⁻_into_these_in_ωB97M-V_eV": 4.09}, {"dissociative attachment": "e⁻ + VCl3(NCO) → VCl2(NCO) + Cl⁻", "eV": {"ωB97M-V": -0.7, "PBE0-D3(BJ)": -0.44, "r²SCAN-D4": -0.06, "B2GP-PLYP-D3(BJ)": -0.07, "CCSD(T)": -0.24}, "agreement": "They agree on its sign, and span 0.64 eV (91% of ωB97M-V's).", "of_which_eV": {"zero-point": -0.06, "spin–orbit": 0.0}, "dissociation_energy_of_VCl3(NCO)⁻_into_these_in_ωB97M-V_eV": 3.6}, {"ion pair": "e⁻ + VCl3(NCO) → VCl2(NCO)⁺ + Cl⁻ + e⁻", "eV": {"ωB97M-V": 8.5, "PBE0-D3(BJ)": 8.55, "r²SCAN-D4": 8.51, "B2GP-PLYP-D3(BJ)": 8.46, "CCSD(T)": 8.48}, "agreement": "They agree on its sign, and span 0.09 eV (1% of ωB97M-V's).", "of_which_eV": {"zero-point": -0.03, "spin–orbit": 0.0}}]}, {"parts": [{"species": "VCl3", "name": "vanadium trichloride", "spins": {"VCl3": "triplet"}, "notes": ["Its ions weren't calculated here."]}, {"species": "NCO", "name": "the neutral radical of the isocyanato ligand", "spins": {"NCO": "doublet", "NCO⁺": "triplet", "NCO⁻": "singlet"}, "in_ωB97M-V_eV": {"adiabatic ionisation energy": 11.67, "adiabatic electron affinity": 3.48}}], "thresholds": [{"bond dissociation energy at 0 K": "VCl3(NCO) → VCl3 + NCO", "eV": {"ωB97M-V": 2.98, "PBE0-D3(BJ)": 3.21, "r²SCAN-D4": 3.54, "B2GP-PLYP-D3(BJ)": 3.62, "CCSD(T)": 3.44}, "agreement": "They agree on its sign, and span 0.64 eV (21% of ωB97M-V's).", "of_which_eV": {"zero-point": -0.1, "spin–orbit": 0.0}}, {"dissociative ionisation": "e⁻ + VCl3(NCO) → VCl3 + NCO⁺ + 2 e⁻", "eV": {"ωB97M-V": 14.65, "PBE0-D3(BJ)": 14.93, "r²SCAN-D4": 15.27, "B2GP-PLYP-D3(BJ)": 15.34, "CCSD(T)": 15.12}, "agreement": "They agree on its sign, and span 0.69 eV (5% of ωB97M-V's).", "of_which_eV": {"zero-point": -0.13, "spin–orbit": 0.0}, "dissociation_energy_of_VCl3(NCO)⁺_into_these_in_ωB97M-V_eV": 5.39}, {"dissociative attachment": "e⁻ + VCl3(NCO) → VCl3 + NCO⁻", "eV": {"ωB97M-V": -0.5, "PBE0-D3(BJ)": -0.2, "r²SCAN-D4": 0.19, "B2GP-PLYP-D3(BJ)": 0.03, "CCSD(T)": -0.14}, "agreement": "They disagree on its sign, and span 0.69 eV (138% of ωB97M-V's).", "of_which_eV": {"zero-point": -0.08, "spin–orbit": 0.0}, "dissociation_energy_of_VCl3(NCO)⁻_into_these_in_ωB97M-V_eV": 3.79}]}], "notes": ["Some or all of the channels that give an ion of VCl3 are missing here, and they may need much less than those given."]}, "structures": [{"species": "VCl3(NCO)", "spin": "doublet", "⟨S²⟩_in_ωB97M-V": 0.76, "in_ωB97X-D3(BJ)": {"parts": [{"part": "V", "count": 1, "Hirshfeld_charge_e": 0.43, "Hirshfeld_spin": 0.92}, {"part": "Cl", "count": 3, "distances_Å": {"V–Cl": 2.127}, "Hirshfeld_charge_e": -0.1, "Hirshfeld_spin": 0.03}, {"part": "NCO", "count": 1, "distances_Å": {"V–N": 1.813}, "Hirshfeld_charge_e": -0.14, "Hirshfeld_spin": 0.02}], "angles_degrees": {"Cl–V–Cl": [109, 110], "Cl–V–N": [107, 114]}, "zero_point_energy_eV": 0.482, "harmonic_wavenumbers_cm⁻¹": "30 31 51 114 125 167 178 418 499 516 559 639 669 1456 2316", "atoms_Å": "V 0.000 0.000 0.000; Cl -1.831 -0.766 -0.766; Cl -0.420 1.695 1.207; Cl 0.974 -1.468 1.193; O 2.223 -0.482 -3.321; C 1.655 -0.104 -2.385; N 1.081 0.344 -1.415"}}, {"species": "VCl3(NCO)⁺", "spin": "singlet", "spins_relaxed": ["singlet", "triplet"], "starts_relaxed": {"by the learned potential": 28, "by DFT": 9}, "in_ωB97X-D3(BJ)": {"parts": [{"part": "V", "count": 1, "Hirshfeld_charge_e": 0.53}, {"part": "Cl", "count": 3, "distances_Å": {"V–Cl": 2.054}, "Hirshfeld_charge_e": 0.11}, {"part": "NCO", "count": 1, "distances_Å": {"V–N": 1.72}, "Hirshfeld_charge_e": 0.14}], "angles_degrees": {"Cl–V–Cl": [110], "Cl–V–N": [109]}, "zero_point_energy_eV": 0.518, "harmonic_wavenumbers_cm⁻¹": "40 44 151 152 161 232 233 455 585 586 616 618 620 1498 2358", "atoms_Å": "V 0.000 0.000 0.000; Cl -1.828 -0.871 -0.345; Cl -0.251 1.756 1.036; Cl 1.187 -1.282 1.081; O 1.779 0.754 -3.608; C 1.289 0.553 -2.600; N 0.758 0.336 -1.508"}}, {"species": "VCl3(NCO)⁻", "spin": "triplet", "⟨S²⟩_in_ωB97M-V": 2.01, "spins_relaxed": ["singlet", "triplet"], "starts_relaxed": {"by the learned potential": 28, "by DFT": 15}, "in_ωB97X-D3(BJ)": {"parts": [{"part": "V", "count": 1, "Hirshfeld_charge_e": 0.32, "Hirshfeld_spin": 1.79}, {"part": "Cl", "count": 3, "distances_Å": {"V–Cl": 2.235}, "Hirshfeld_charge_e": -0.3, "Hirshfeld_spin": 0.05}, {"part": "NCO", "count": 1, "distances_Å": {"V–N": 1.928}, "Hirshfeld_charge_e": -0.43, "Hirshfeld_spin": 0.07}], "angles_degrees": {"Cl–V–Cl": [110], "Cl–V–N": [109]}, "zero_point_energy_eV": 0.459, "harmonic_wavenumbers_cm⁻¹": "33 36 99 100 119 162 163 337 422 422 435 649 650 1437 2334", "atoms_Å": "V 0.000 0.000 0.000; Cl -2.037 -0.645 -0.658; Cl -0.110 2.013 0.965; Cl 0.841 -1.488 1.441; O 2.590 0.170 -3.430; C 1.873 0.135 -2.485; N 1.155 0.102 -1.540"}}], "notes_on_the_results": {"doubts": ["ωB97M-V is 0.78 eV from CCSD(T) for the vertical ionisation energy (and over 0.35 eV for the adiabatic electron affinity, the anion's vertical detachment energy, the adiabatic ionisation energy and 6 thresholds), so the main value is unsure.", "CCSD(T) is unsure, since its triples move it by 1.30 eV for the vertical ionisation energy (and over 0.6 eV for the vertical electron affinity, the adiabatic electron affinity, the adiabatic ionisation energy, the anion's vertical detachment energy and 7 thresholds).", "In B2GP-PLYP-D3(BJ), VCl2(NCO) slid away from the electronic state that it started in."]}, "run_times": ["ωB97X-D3(BJ) relaxations of a neutral species, with its vibrations, and its single points in four functionals and with spin–orbit coupling, and its ions at that structure, its Hartree–Fock orbitals and its dipole in small fields, in PySCF (7 atoms): 1,731 s on 8 vCPUs (AMD EPYC).", "CCSD(T) in a quadruple-zeta basis, in PySCF, 6 runs (7 atoms): 591 to 10,126 s each on 32 vCPUs (AMD EPYC, Intel Xeon).", "search over the ions' shapes, conformers and spins, with the learned potential OrbMol-v2, 3 runs (3 to 7 atoms): 12 to 35 s each on 4 vCPUs (AMD EPYC).", "ωB97X-D3(BJ) relaxations of a cation, with its vibrations, and its single points in four functionals and with spin–orbit coupling, in PySCF (7 atoms): 1,554 s on 8 vCPUs (AMD EPYC).", "ωB97X-D3(BJ) relaxations of an anion, with its vibrations, and its single points in four functionals and with spin–orbit coupling, in PySCF (7 atoms): 2,063 s on 8 vCPUs (AMD EPYC).", "search over shapes, conformers and spins, with the learned potential OrbMol-v2 (6 atoms): 23 s on 4 vCPUs (AMD EPYC).", "ωB97X-D3(BJ) relaxations of a neutral species, with its vibrations, and its single points in four functionals and with spin–orbit coupling, and its ions at that structure, its Hartree–Fock orbitals and its dipole in small fields, in PySCF, 3 runs (1 to 6 atoms): 20 to 2,417 s each on 4 vCPUs (AMD EPYC).", "CCSD(T) in a quadruple-zeta basis, in PySCF, 7 runs (4 to 6 atoms): 514 to 4,113 s each on 16 vCPUs (AMD EPYC, Intel Xeon).", "ωB97X-D3(BJ) relaxations of a cation, with its vibrations, and its single points in four functionals and with spin–orbit coupling, in PySCF, 3 runs (1 to 6 atoms): 14 to 1,142 s each on 4 vCPUs (AMD EPYC).", "ωB97X-D3(BJ) relaxations of an anion, with its vibrations, and its single points in four functionals and with spin–orbit coupling, in PySCF, 3 runs (1 to 6 atoms): 13 to 3,188 s each on 4 vCPUs (AMD EPYC).", "CCSD(T) in a quadruple-zeta basis, in PySCF, 6 runs (1 to 3 atoms): 6 to 46 s each on 4 vCPUs (AMD EPYC).", "ωB97X-D3(BJ) relaxations of a neutral species, with its vibrations, and its single points in four functionals and with spin–orbit coupling, in PySCF (4 atoms): 409 s on 4 vCPUs (Intel Xeon)."]}